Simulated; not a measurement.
{"property": "core-level binding energies and their shifts (XPS)", "surface": "hydroxylated bixbyite In₂O₃(111), with 3.4 bridging OH per nm²", "species": "HF (hydrogen fluoride), after a reaction on the surface. It is split into F (bonded to the surface's In) and H (bonded to the surface's O). Within the adsorbate 1 F–H bond opened.", "structure_from": "r²SCAN+rVV10 in our DFT code relaxed it, after a search with a learned potential. That search was for the whole adsorbate and met this product on the way, so other products may lie lower, and the barrier to it wasn't calculated. In that functional it lies at -1.57 eV from the clean slab and the free adsorbate.", "series": ["Core levels of the products of the adsorption of the hydrides of C, N, O and F on hydroxylated bixbyite In₂O₃(111), with 3.4 bridging OH per nm², changing the element", "Core levels of the products of the adsorption of the hydrogen halides on hydroxylated bixbyite In₂O₃(111), with 3.4 bridging OH per nm², changing the halogen", "Core levels of the products of the adsorption of fluorinating gases on hydroxylated bixbyite In₂O₃(111), with 3.4 bridging OH per nm², changing the gas", "Core levels of the products of the adsorption of HF on hydroxylated crystalline oxides, changing the oxide", "Core levels of the products of the adsorption of HF on bixbyite In₂O₃(111), changing how the surface is ended"], "slab": "The slab was cut from the bulk crystal, with 3 trilayers, of which the lowest is held. Water was split on it, at places that were sought with the learned potential PET-MAD and ranked in r²SCAN+rVV10. Its back has the same ending, which is held too. Here its cell has 13 H, 78 O, 48 In and F in all, on 1.78 nm², which makes 0.56 of the added species per nm².", "definition": "A binding energy is the energy that takes one electron out of that atom's core shell, with the other electrons relaxed and the nuclei held, as in the main line of an X-ray photoelectron spectrum (XPS). It counts from the clean face's vacuum level, with the substrate's own lines held where they are on the clean face, as spectra are aligned in practice. A measured spectrum counts from the sample's Fermi level, and so lies several eV lower, so it's the distances between the lines here, the substrate's included, that compare with one. A shift is this line less the other, so that a positive one is a higher binding energy. Its initial-state part is the change in the depth of the shell's Kohn–Sham level without a hole, and its final-state part is the rest, which is negative where the hole is better screened. Satellites, multiplets and vibrations are left out.", "method": "Plane-wave PAW DFT in VASP 6.6.1, in r²SCAN, HSE06 and PBEsol, all on that one structure, with a cutoff of 450 eV, real-space projectors, Gaussian smearing of 0.05 eV, the Γ point, and the Coulomb kernel cut off across the vacuum. The PAW files are H, O, In_d and F. Each energy is the difference of two self-consistent total energies, with and without the hole (ΔSCF). The hole is spherical and has no spin, and the rest of the core is frozen. The runs have no spin. The electron leaves the slab. Our own classical correction turns the thin slab, with a hole in every cell, into a thick solid with one hole. It treats the hole as a charge in a layered dielectric (after Komsa and Pasquarello, Phys. Rev. Lett. 110, 095505, 2013), whose permittivity is the slab's own answer to a field in r²SCAN. With a hole the bands' fillings are held, with few or no empty bands, so VASP's warnings of too few bands and of their order are expected. The energy is minimised until a step gains under 3 meV, or for at most 16 steps (twice, if those still gain over 30), in PBEsol from the ground state's orbitals, and then in each other functional from the last one's. That aims at the state which grows out of the ground state, though where the hole pulls an empty level down, electrons can drift into it. Charges are Bader's, from critic2, and count the hole's own. They're only a rough guide to a shift, since a hole makes its atom's basin swell, and the border between two atoms of one element moves easily. So a species' gain of Bader electrons overstates what the hole draws from the slab, most of all where its atom is bonded to the surface. A bond here is a distance within about 0.4 Å of the sum of two covalent radii.", "scale": "The calculation gives only differences, so each functional is made to match one measured line of each element, which no shift depends on: F 1s at 694.31 eV in HF gas (as given by Beach, 1985); In 3d5/2 at 443.9 eV from the Fermi level in indium (as given by the X-Ray Data Booklet), with HSE06 made to match r²SCAN on InMe3 gas instead; O 1s at 539.9 eV in H2O gas (as given by Ozaki et al., 2016). ", "known_errors": "Our lab check was on OH, water and small molecules on oxides, half of them on TiO₂. r²SCAN missed 14 measured shifts between two lines of one element in one sample by 0.30 eV on average, or 11% of their mean size (HSE06 by 0.31 eV and PBEsol by 0.29 eV), and by 1.1 at most, and had the right sign in 14 of the 14 of 0.2 eV or more. It missed 4 distances between lines of unlike elements by 0.34 eV on average, or 0.16% (HSE06 by 0.26 eV and PBEsol by 0.53 eV), and by 0.5 at most. That met our own marks. It had no case like this one, with such a species on this sort of substrate, so these values' errors may be larger. The scale of In is set in a metallic crystal, and carries over to other materials less well. On such scales r²SCAN's binding energies of gases were off from measurements by -0.1 to +0.1 eV for Sn, -1.2 to -0.3 eV for Ti, -1.1 to -0.3 eV for Cr, +0.3 to +0.4 eV for Fe and +0.2 to +0.9 eV for Co (at most 0.3%), and no other element was tested. A distance between such a line and another element's has that error too, and shifts between like compounds should be surer. On the molecules by which we chose the PAW files, r²SCAN's shifts differed on average from those of all-electron PySCF, whose whole core relaxes, by 0.03 eV for F (3%; 8 molecules; 0.01 eV in the final-state part alone), 0.04 eV for In (2%; 3 molecules; 0.08 eV in the final-state part alone) and 0.03 eV for O (2%; 8 molecules; 0.05 eV in the final-state part alone). In tests on a few insulators and semiconductors, a line moved by 0.03 eV on average and 0.16 at most with the holes twice as far apart, at the same coverage (21 holes, in PBEsol); by 0.03 eV on average and 0.10 at most with a thicker slab (9 holes, in PBEsol); by 0.01 eV on average and 0.08 at most with a finer k-mesh (15 holes, in PBEsol); by 0.03 eV on average and 0.13 at most with a cutoff of 600 eV and exact projectors (9 holes, in r²SCAN). Between our thin slabs of one compound, the distance of the substrate's own lines from each other varies by up to about 0.4 eV (0.7 in SrTiO₃). No shift of a surface species from a free molecule was checked against measurements, and such a one also has the error of the face's vacuum level. The lines are for this coverage, and include the field of the species in the other cells. In three PBEsol tests outside metals, a quarter of the coverage moved a line by 0.14 to 0.37 eV, or 14 to 27% of the species' change to the vacuum level. A line also depends on its structure: bonds 0.02 Å shorter moved one molecule's Hf 4f by 0.22 eV.", "substrate": {"about": "Its own lines are of a hole on one atom near the clean slab's middle, which is only 4 Å under its outermost atoms, moved by their initial-state shifts to the mean of that element's atoms there.", "binding_energy_eV": {"In 3d5/2": {"r²SCAN": 448.24, "HSE06": 448.26, "PBEsol": 448.19}, "O 1s": {"r²SCAN": 533.87, "HSE06": 533.83, "PBEsol": 534.06}}, "standard_deviation_of_those_atoms'_levels_in_r²SCAN_eV": {"In": 0.26, "O": 0.22}, "electronic_permittivity_in_the_slab's_middle_in_r²SCAN": 4.3, "change_of_the_vacuum_level_from_the_clean_face's_in_r²SCAN_eV": 0.33}, "lines": [{"line": "F 1s", "atom": "F1", "which_is": "F, bonded to In of the surface", "atoms_like_it_with_itself": 1, "bond_lengths_ang": {"surface In": [2.06]}, "hydrogen_bonds": ["accepted from O, 1.97 Å from the H", "accepted from O, 1.85 Å from the H"], "height_over_the_clean_face's_outermost_heavy_atom_ang": 0.4, "binding_energy_eV": {"r²SCAN": 687.82, "HSE06": 687.71, "PBEsol": 687.86}, "shifts": [{"from": "free HF's F bonded to H", "eV": {"r²SCAN": -6.49, "HSE06": -6.6, "PBEsol": -6.45}, "initial-state_part_in_r²SCAN_eV": -2.77, "final-state_part_in_r²SCAN_eV": -3.72}], "in_r²SCAN": {"bader_charge_without_and_with_the_hole_e": [-0.79, -0.01], "species'_gain_of_bader_electrons_with_the_hole": 0.23, "correction_for_the_hole's_images_already_included_eV": 1.84}}, {"line": "In 3d5/2", "atom": "In2", "which_is": "surface In bonded to 5 O, and to F of the species", "atoms_like_it_with_itself": 1, "bond_lengths_ang": {"O": [2.08, 2.19, 2.22, 2.23, 2.34], "species F": [2.06]}, "height_over_the_clean_face's_outermost_heavy_atom_ang": -1.7, "binding_energy_eV": {"r²SCAN": 448.69, "HSE06": 448.72, "PBEsol": 448.6}, "shifts": [{"from": "the substrate's own line", "eV": {"r²SCAN": 0.44, "HSE06": 0.46, "PBEsol": 0.41}, "initial-state_part_in_r²SCAN_eV": 0.23, "final-state_part_in_r²SCAN_eV": 0.21}], "in_r²SCAN": {"bader_charge_without_and_with_the_hole_e": [1.96, 2.41], "correction_for_the_hole's_images_already_included_eV": 1.68}}, {"line": "O 1s", "atom": "O3", "which_is": "surface O bonded to H and 3 In", "atoms_like_it_with_itself": 1, "bond_lengths_ang": {"H": [0.97], "In": [2.2, 2.22, 2.34]}, "hydrogen_bonds": ["donated to F, 1.97 Å from the H"], "height_over_the_clean_face's_outermost_heavy_atom_ang": -0.9, "binding_energy_eV": {"r²SCAN": 536.15, "HSE06": 536.12, "PBEsol": 536.14}, "shifts": [{"from": "the substrate's own line", "eV": {"r²SCAN": 2.28, "HSE06": 2.3, "PBEsol": 2.09}, "initial-state_part_in_r²SCAN_eV": 1.3, "final-state_part_in_r²SCAN_eV": 0.98}], "in_r²SCAN": {"bader_charge_without_and_with_the_hole_e": [-1.31, -0.86], "correction_for_the_hole's_images_already_included_eV": 1.73}}], "agreement_of_the_functionals": {"shifts_whose_sign_they_agree_on": 3, "shifts_whose_sign_they_disagree_on": 0, "their_mean_span": "0.14 eV, or 4% of the shifts' mean size"}, "clean_face's_top_atoms'_binding_energies_in_r²SCAN_eV": ["O bonded to H and 2 In, 0.0 Å deep: 535.39", "In bonded to 6 O, 1.2 Å deep: 448.66", "O bonded to H and 3 In, 0.3 Å deep: 536.43", "O bonded to 3 In, 0.8 Å deep: 533.67", "In bonded to 5 O, 1.3 Å deep: 448.44", "O bonded to 4 In, 2.2 Å deep: 533.57", "O bonded to 4 In, 1.9 Å deep: 534.00", "In bonded to 5 O, 1.7 Å deep: 448.78"], "structure": {"about": "In Å, with z along the outward normal. The atoms with lines are numbered, and the rest of the species and the slab's nearest atoms follow.", "cell_ang": [[14.324, 0.0, 0.0], [-7.162, 12.405, 0.0], [0.0, 0.0, 21.0]], "atoms": ["F1 0.00 0.00 0.00", "In2 -0.16 0.13 -2.05", "O3 -2.07 -0.99 -1.27", "H -1.74 -0.86 -0.37", "H 1.67 -0.79 0.04", "O 1.69 1.03 -2.36", "O -1.77 1.61 -2.24", "In -3.64 0.46 -1.79", "O -0.17 0.28 -4.27", "In -1.54 -3.01 -2.01", "O 0.33 -1.98 -2.53", "O 2.45 -1.22 -0.35", "O -3.29 -3.71 -1.06", "O -3.36 -0.05 -3.92", "O -5.26 -0.89 -1.21", "O -1.81 -2.58 -4.13", "In 0.13 -1.81 -4.75", "In -1.93 1.41 -4.62", "In 1.93 0.96 -4.62"]}, "run_times": ["the ground state of a slab in VASP, in PBEsol and then r²SCAN and then HSE06, with its answer to a field (140 atoms): 4,208 s on 16 vCPUs (AMD EPYC).", "a core hole of a slab in VASP, in PBEsol and then r²SCAN and then HSE06, 3 runs (140 atoms): 2,653 to 3,064 s each on 16 vCPUs (AMD EPYC)."]}